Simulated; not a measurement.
{"formula": "SrPt2Ge2", "space_group": "P4/nmm", "property": "surface energy and work function", "of": {"face": "(1 0 1)", "terminations": ["2 Sr, with PtGe at 1.01 Å beneath it as cut", "PtGe, with PtGe at 0.50 Å and PtGe at 1.52 Å beneath it as cut"]}, "method": {"name": "r²SCAN on a slab", "program": "dft", "known_error": "In our r²SCAN tests, work functions were 0.2 eV too low on average and up to 0.7 (37 faces of 16 crystals), and five elements' mean surface energies within 21% of measurement; compounds' are untested."}, "notes": ["The surface stress is rough: in our test on one face of a metal, it went from 0.8 to 1.9 N/m with the mesh and the thickness.", "The cut breaks 16.5 Sr–Ge (3.32 to 3.39 Å), 16.5 Sr–Pt (3.37 Å), 8.2 Pt–Ge (2.53 to 2.54 Å) and 4.1 Pt–Pt (3.13 Å) bonds per nm², for the two new faces together.", "The slab's two sides differ, so its energy and stress are their means, and any pair of numbers is in the order of the terminations.", "The slab is bare and stoichiometric. A learned potential (PET-OMat) chose its cut and starting positions, from which r²SCAN relaxed it, with its middle held. A reconstruction may have been missed, and no other thickness was tried.", "The values leave out spin–orbit coupling."], "structure": {"origin_choice": 2, "cell": {"a": 4.426, "c": 10.052}, "sites": [["Sr", "2c", 0.25, 0.25, 0.2533], ["Pt", "2a", 0.75, 0.25, 0], ["Pt", "2c", 0.25, 0.25, 0.6226], ["Ge", "2b", 0.75, 0.25, 0.5], ["Ge", "2c", 0.25, 0.25, 0.8751]], "relaxed_in": "r²SCAN", "starting_structure": "a calculated one from the Materials Cloud three-dimensional crystals database, as copied in the data set Massive Atomic Diversity", "slab": {"atoms": 30, "thickness_A": 12.2, "surface_cell": {"a": 4.43, "b": 10.98, "gamma": 90.0}}}, "values": {"mean_surface_energy_J_per_m2": 1.02, "work_function_eV": [2.05, 4.86], "mean_tensile_surface_stress_averaged_over_directions_N_per_m": 1.2, "outer_atoms_move_out_from_slab_middle_A": [{"Sr": -0.21}, {"Pt": -0.5, "Ge": -0.04}]}, "ground_state": {"method": "r²SCAN", "program": "dft", "energy_above_hull_meV_per_atom": 9, "magnetic_order": "none"}, "notes_on_the_results": {"notes": ["Another cut of this face gives 1.01 J/m².", "The remaining notes are on the crystal's structure and ground state.", "The crystal lies 9 meV per atom above another structure of this formula, one built by analogy with a form of CaPt₂Ge₂, in space group P2_1/c."]}, "run_times": {"this_property": ["The learned potential PET-OMat, first guess at the structure, which DFT may not use (10 atoms): 8 s on 4 vCPUs (Intel Xeon).", "The learned potential PET-OMat, screening and relaxations of candidate slabs, 3 runs (at most 112 atoms): from 51 s (1 face) to 4.2 min (13 faces) on 16 vCPUs (Intel Xeon), summing to 6.2 min.", "r²SCAN relaxation in a fixed cell, 5 runs (cell with vacuum): from 42 s (20 atoms, 81 k-points, 4 steps) to 1.9 min (30 atoms, 36 k-points, 5 steps) on 16 vCPUs (AMD EPYC), summing to 5.7 min.", "r²SCAN single point, 9 runs: from 15 s (10 atoms, 1,183 k-points) to 93 s (30 atoms, 65 k-points, cell with vacuum) on 16 vCPUs (AMD EPYC), summing to 6.0 min.", "Together these used 4.8 vCPU-hours.", "These runs were for 5 cuts of its faces together."]}}